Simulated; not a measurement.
{"formula": "C11H9AgCl4N2O2", "space_group": "P2_1", "property": "refractive index and optical absorption", "method": {"name": "r²SCAN+rVV10 by independent particles, moved to HSE06's gap, without excitons, local fields, phonons or spin–orbit coupling", "program": "dft", "known_error": "In our tests on three crystals of molecules or rare-gas atoms the refractive index was 6 to 9% too high, partly because their relaxed cells are denser than the measured ones."}, "notes": ["Local fields, which are strong in a molecule or a molecular ion, would lower the index most along its bonds, and can halve the birefringence, though they hardly changed a carbonate's.", "The onsets rest on HSE06's gap, which is too narrow in such crystals, and leave out excitons, which lower a real edge and so take back much of that error, or reverse it. In our two tests, that gap lay 0.3 and 0.4 eV above the measured edge of absorption.", "Coordinates of k are in the reciprocal axes of the conventional cell.", "The remaining notes are on the crystal's structure and ground state.", "r²SCAN+rVV10 puts Cu's and Ag's filled d levels too high, so such a compound's gap is typically 0.6 to 1.1 eV too narrow, and can close."], "caution": "Some of these results are doubtful; see the notes after them.", "values": {"refractive_index_at_long_wavelengths": 1.83, "electronic_permittivity": 3.34, "refractive_index_at_589_nm": 1.88, "refractive_index_at_589_nm_by_polarisation": {"at 16° from c": 1.76, "along b": 1.88, "at 28° from a": 1.99}, "birefringence_at_long_wavelengths": 0.214, "birefringence_at_589_nm": 0.231, "abbe_number": 22, "onset_of_direct_absorption_at_1_per_μm_eV": 3.53, "onset_above_band_gap_eV": 0.0, "onset_of_direct_absorption_at_10_per_μm_eV": 4.64, "direct_absorption_at_589_nm_per_μm": 0, "efficiency_of_an_ideal_solar_cell_0.5_μm_thick_by_direct_absorption_percent": 0.7}, "structure": {"cell": {"a": 8.328, "b": 5.549, "c": 14.834, "beta": 102}, "sites": [["Ag", "2a", 0.0819, -0.0022, 0.1148], ["C", "2a", 0.0363, 0.1083, 0.7386], ["C", "2a", 0.0615, 0.4513, 0.6457], ["C", "2a", 0.066, 0.2885, 0.1991], ["C", "2a", 0.1075, 0.9392, 0.393], ["C", "2a", 0.1352, 0.2861, 0.7122], ["C", "2a", 0.1323, 0.5941, 0.3001], ["C", "2a", 0.2061, 0.7593, 0.367], ["C", "2a", 0.2308, 0.8506, 0.8545], ["C", "2a", 0.259, 0.6112, 0.0656], ["C", "2a", 0.313, 0.3829, 0.0244], ["C", "2a", 0.3582, 0.3063, 0.276], ["O", "2a", 0.1054, 0.6627, 0.0449], ["O", "2a", 0.3629, 0.7392, 0.1165], ["N", "2a", 0.0713, 0.9177, 0.7995], ["N", "2a", 0.1899, 0.3955, 0.2599], ["H", "2a", 0.2125, 0.6816, 0.8878], ["H", "2a", 0.2093, 0.2937, 0.9798], ["H", "2a", 0.2761, -0.0133, 0.9064], ["H", "2a", 0.3188, 0.8251, 0.8105], ["H", "2a", 0.3558, 0.1408, 0.2361], ["H", "2a", 0.3674, 0.2581, 0.0794], ["H", "2a", 0.4081, 0.4231, 0.9856], ["H", "2a", 0.4031, 0.2671, 0.3487], ["H", "2a", 0.4366, 0.4396, 0.2527], ["Cl", "2a", 0.18, 0.6704, 0.6101], ["Cl", "2a", 0.1927, 0.1506, 0.4736], ["Cl", "2a", 0.3394, 0.3022, 0.7619], ["Cl", "2a", 0.41, 0.7404, 0.4187]], "relaxed_in": "r²SCAN+rVV10", "starting_structure": "a measured one from the Crystallography Open Database"}, "ground_state": {"method": "r²SCAN+rVV10", "program": "dft", "energy_above_hull_meV_per_atom": 335, "magnetic_order": "none"}, "notes_on_the_results": {"notes": ["Every transition is moved up by 1.01 eV, which makes the least direct gap 3.53 eV, as in HSE06. That is also its band gap.", "The transition across r²SCAN+rVV10's least direct gap, at the zone-boundary point k = (0, 0, 0.5), is weak: its Kane energy 2|p|²/m is 0.12 eV, as a mean over polarisations. The first transition at that point whose mean Kane energy is 1 eV or more lies 1.21 eV higher.", "Some polarisation reaches 1 per μm at 3.53 eV, but from 3.77 to 3.93 eV none does, and only at 3.97 eV do they all. The first polarisation lies at 5° from c and the last along b, 90° apart. In between, the strongest absorption falls back to 0.41 per μm, at 3.86 eV.", "Up to 11 eV, the mean ε₂, smoothed by 0.1 eV, has peaks of 4.4 at 5.0 eV, 1.0 at 6.5 eV, 2.5 at 8.1 eV and 2.8 at 10.8 eV.", "A weaker band lies below the main absorption, and the onset at 1 per μm may be either's."]}, "run_times": {"this_property": ["HSE06 single point with band energies (58 atoms, 18 k-points, bands at 8 k-points): 96 s on 32 vCPUs (Intel Xeon).", "r²SCAN+rVV10 single point with independent-particle optics (58 atoms, 32 k-points, 16-point k-mesh for the optics, 275 bands, k·p interpolation between the k-points): 77 s on 16 vCPUs (Intel Xeon).", "r²SCAN+rVV10 single point with independent-particle optics (58 atoms, 32 k-points, 1 k-point for the optics, 85 empty bands): 59 s on 16 vCPUs (Intel Xeon).", "Together these used 87 vCPU-minutes."]}}